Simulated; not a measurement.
{"formula": "FeRh5Ga6", "space_group": "Immm", "property": "electric field gradients and quadrupole couplings", "method": {"name": "r²SCAN", "program": "dft", "known_error": "In our tests on 74 crystals, none a known magnet or with a U, 83 quadrupole couplings lay typically 10% from the measured ones, but small ones can be far off, and in four salts with nearly degenerate d orbitals Fe's Mössbauer splittings were mostly 1.6 to 3 times too large."}, "notes": ["The gradients are for atoms at rest. Vzz is the tensor's principal value of largest size. A coupling is the size of eQVzz/h, for the isotope's tabulated quadrupole moment Q (Stone, IAEA, INDC(NDS)-0833, 2021). A site's number counts its element's sites in the structure's order.", "The gradients are those of the magnetic state, whose order, uneven filling of the orbitals or slight distortion can give a site a gradient or an asymmetry that the structure's symmetry forbids. Where it makes a site's atoms differ, the largest is given. An NQR line leaves out the hyperfine field of that order, which would split it.", "The remaining notes are on the crystal's structure and ground state.", "r²SCAN puts the magnetic metals Cr, Fe and Co too low in energy beside many of their compounds, so one that has been made can seem unstable, most of all where that element is among its competing phases.", "r²SCAN can give a metal moments that are too large, or that the real one lacks, and can choose the wrong order."], "caution": "Some of these results are doubtful; see the notes after them.", "structure": {"cell": {"a": 4.231, "b": 5.936, "c": 12.719}, "sites": [["Fe", "2a", 0, 0, 0], ["Rh", "2d", 0.5, 0, 0.5], ["Rh", "4i", 0, 0, 0.3362], ["Rh", "4j", 0.5, 0, 0.1729], ["Ga", "4h", 0, 0.2619, 0.5], ["Ga", "8l", 0, 0.2443, 0.1629]], "relaxed_in": "r²SCAN", "starting_structure": "a calculated one from the Alexandria database"}, "values": {"sites": {"Fe": {"Vzz_1e21_V_per_m2": -1.46, "asymmetry": 0.29}, "Rh1": {"Vzz_1e21_V_per_m2": 1.22, "asymmetry": 0.91}, "Rh2": {"Vzz_1e21_V_per_m2": 0.94, "asymmetry": 0.34}, "Rh3": {"Vzz_1e21_V_per_m2": -0.95, "asymmetry": 0.59}, "Ga1": {"Vzz_1e21_V_per_m2": -0.25, "asymmetry": 0.39, "Vzz_axis": "along a", "isotope": "69Ga", "quadrupole_coupling_size_MHz": 1.03, "highest_NQR_line_MHz": 0.528}, "Ga2": {"Vzz_1e21_V_per_m2": -0.23, "asymmetry": 0.56, "Vzz_axis": "along its bonds to Fe and Rh", "isotope": "69Ga", "quadrupole_coupling_size_MHz": 0.947, "highest_NQR_line_MHz": 0.497}}}, "ground_state": {"method": "r²SCAN", "program": "dft", "energy_above_hull_meV_per_atom": 43, "magnetic_order": "antiferromagnetic"}, "notes_on_the_results": {"notes": ["At Ga1, a coarser mesh of k-points changes the gradient by 6%.", "By Löwdin's projections, Ga1's p orbital along the axis of Vzz holds 0.76 electrons, and the two across it 0.75 each on average; Ga2's p orbital along the axis of Vzz holds 0.74 electrons, and the two across it 0.73 each on average. These counts move charge from anions to cations, so they compare only between sites with like neighbours, and to about 0.03 electron. In our tests an imbalance of under 0.2 electron followed the gradient poorly.", "At Fe, Rh1, Rh2 and Rh3, a coarser mesh of k-points may change the gradient by up to a quarter, or by 0.04 × 10²¹ V/m² where it is small.", "Where the asymmetry is near 1, Vzz's sign and axis say little."]}, "run_times": {"this_property": ["r²SCAN single point with electric field gradients, 2 runs (24 atoms, spin-polarised): 92 s (288 k-points) and 4.2 min (576 k-points) on 16 vCPUs.", "r²SCAN single point (24 atoms, 288 k-points, spin-polarised): 78 s on 16 vCPUs (AMD EPYC).", "Together these used 1.9 vCPU-hours."]}}